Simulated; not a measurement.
{"formula": "La2Ga2Se", "space_group": "R-3m", "property": "orbital make-up of the electronic states", "method": {"name": "r²SCAN+rVV10, with Löwdin's projections of the states", "program": "our DFT code", "known_error": "In our tests on 61 crystals, our DFT code and VASP agreed within 0.05 eV on a centre and 1 point on a share nine times in ten, but another choice of orbitals often changes a share by 10 to 60% of itself, and typically moves a centre by 0.1 eV, or by 0.3 for an early metal's d and 0.7 for a metal's p."}, "notes": ["Our DFT code projects the states on free atoms' orbitals, made orthogonal by Löwdin's method, and our own script averages over energy, so counts and shares are approximate.", "A shell's centre is the mean energy of the middle 80% of its filled states, over all its element's atoms, and its marks are the means around their 10% and 90% points. Its count includes its share of the bonds, so a formally empty shell has one too.", "Energies are from the Fermi level, and states are counted down to −12 eV, or −17 for La 5d, Ga 4s, Ga 4p and Se 4p. A shell may have gaps between its marks, so its centre is a mean and needn't be a level. Weight in a distant band can pull a mark far out, and the centre too.", "Densities of states are of both spins, and are converged to about 5%, except beside narrow peaks and in dips. Those at the Fermi level are averaged over about 0.1 eV, so beside a steep edge they take in its tail.", "The rest of the states lies in shells that aren't named, such as most elements' outer s, or in no orbital, as between the atoms. Most metals' empty p shells aren't projected on, so their neighbours' counts and shares take in part of that weight.", "The d shell of La is wide enough to take in part of the neighbours' states, so its weight in the filled states and at the Fermi level can be too high.", "The f shell of La is empty in the free atom, so its count is mixed in from other states, and its weight in the filled states and at the Fermi level depends much on the projection.", "These states are calculated without spin–orbit coupling, which would split Se 4p."], "values": {"filled_shells": {"La 5d": {"electrons_per_atom": 2.0, "centre_eV": -2.46, "lower_mark_eV": null, "upper_mark_eV": -0.4}, "La 4f": {"electrons_per_atom": 0.1, "centre_eV": -2.06, "lower_mark_eV": -4.4, "upper_mark_eV": -0.3}, "Ga 4s": {"electrons_per_atom": 1.0, "centre_eV": -6.61, "lower_mark_eV": -8.6, "upper_mark_eV": -3.3}, "Ga 4p": {"electrons_per_atom": 2.2, "centre_eV": -2.33, "lower_mark_eV": null, "upper_mark_eV": -0.8}, "Se 4p": {"electrons_per_atom": 4.5, "centre_eV": -3.96, "lower_mark_eV": -4.5, "upper_mark_eV": -3.3}}, "states_at_the_fermi_level_per_eV_per_atom": 0.35, "mean_states_per_eV_per_atom_in_ranges_from_the_fermi_level": {"−1.5 to 0 eV": 0.53, "−0.3 to 0 eV": 0.32, "0 to 0.3 eV": 0.27, "0 to 1.5 eV": 0.52}, "shares_at_the_fermi_level_percent": {"La 5d": 64, "Ga 4p": 17, "La 4f": 9, "Se 4p": 5, "Ga 4s": 1, "the rest": 4}, "states_at_the_fermi_level_per_eV_per_atom_of_its_element": {"La 5d": 0.56, "La 4f": 0.075, "Ga 4s": 0.008, "Ga 4p": 0.15, "Se 4p": 0.081}}, "structure": {"cell": {"a": 4.277, "c": 24.224}, "sites": [["La", "6c", 0, 0, 0.4096], ["Ga", "6c", 0, 0, 0.1767], ["Se", "3a", 0, 0, 0]], "relaxed_in": "r²SCAN+rVV10", "starting_structure": "a calculated one from the Alexandria database"}, "ground_state": {"method": "r²SCAN+rVV10", "program": "our DFT code", "energy_above_hull_meV_per_atom": 0, "magnetic_order": "none"}, "notes_on_the_results": {"notes": ["Part of La 5d lies far down, among the s bands, which pull its lower mark down to −7.4 eV, so that isn't given as a value.", "Part of Ga 4p lies far down, among the s bands, which pull its lower mark down to −6.6 eV, so that isn't given as a value.", "Within 1.5 eV of the Fermi level the density of states, per eV and atom and averaged over about 0.1 eV, is highest (1.23) at the upper end of that range. Within 1.5 eV of the Fermi level it is lowest (0.25) at +0.20 eV."]}, "run_times": {"this_property": ["Our DFT code, r²SCAN+rVV10 single point with density of states (5 atoms, 10×10×10 k-mesh, 18×18×18 k-mesh for the density of states): 19 s on 16 vCPUs (AMD EPYC)."]}}